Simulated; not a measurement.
{"formula": "Mg4Ni", "space_group": "Ibam", "property": "electric field gradients and quadrupole couplings", "method": {"name": "r²SCAN", "program": "our DFT code", "known_error": "In our tests on 74 crystals, 83 quadrupole couplings of various elements lay typically 10% from the measured ones, and within 25% four times in five, though small ones can be far off."}, "notes": ["The gradients are for atoms at rest. Vzz is the tensor's principal value of largest size. A coupling is the size of eQVzz/h, for the isotope's tabulated quadrupole moment Q (Stone, IAEA, INDC(NDS)-0833, 2021). A site's number counts its element's sites in the structure's order.", "The gradient at Ni is less sure than the known error says. In our repeats of gradients over 0.3 × 10²¹ V/m² that passed our other checks, our DFT code's and VASP's sizes differed by over a quarter at 17 of 48 sites of Ni and 12 of 44 of Ir, against 4% of all others."], "caution": "Some of these results are doubtful; see the notes after them.", "structure": {"cell": {"a": 5.997, "b": 12.497, "c": 5.206}, "sites": [["Mg", "8j", 0.1491, 0.172, 0], ["Mg", "8j", 0.1711, 0.4191, 0], ["Ni", "4a", 0, 0, 0.25]], "relaxed_in": "r²SCAN", "starting_structure": "a calculated one from the Alexandria database"}, "values": {"sites": {"Mg1": {"Vzz_1e21_V_per_m2": -1.14, "asymmetry": 0.91, "Vzz_axis": "at 29° to its shortest bond (to Ni)", "isotope": "25Mg", "quadrupole_coupling_size_MHz": 5.48, "highest_NQR_line_MHz": 1.47}, "Mg2": {"Vzz_1e21_V_per_m2": -0.77, "asymmetry": 0.82, "Vzz_axis": "at 31° to its shortest bond (to Ni)", "isotope": "25Mg", "quadrupole_coupling_size_MHz": 3.72, "highest_NQR_line_MHz": 1.01}, "Ni": {"Vzz_1e21_V_per_m2": -4.71, "asymmetry": 0.25, "isotope": "61Ni", "quadrupole_coupling_size_MHz": 18.5, "highest_NQR_line_MHz": 9.32}}}, "ground_state": {"method": "r²SCAN", "program": "our DFT code", "energy_above_hull_meV_per_atom": 21, "magnetic_order": "none"}, "notes_on_the_results": {"notes": ["At Ni, a coarser mesh of k-points may change the gradient by up to a quarter, or by 0.04 × 10²¹ V/m² where it is small.", "Where the asymmetry is near 1, Vzz's sign and axis say little."]}, "run_times": {"this_property": ["Our DFT code, r²SCAN single point with electric field gradients, 2 runs (10 atoms): 15 s (1,024 k-points) and 25 s (2,048 k-points) on 16 vCPUs (AMD EPYC)."]}}